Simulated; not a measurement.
{"formula": "NbPt2Zn", "space_group": "P4/mmm", "property": "surface energy and work function", "of": {"face": "(1 0 0)", "terminations": ["2 Pt, with NbZn at 1.42 Å beneath it as cut", "NbZn, with 2 Pt at 1.42 Å beneath it as cut"]}, "method": {"name": "r²SCAN on a slab", "program": "dft", "known_error": "In our r²SCAN tests, work functions were 0.2 eV too low on average and up to 0.7 (37 faces of 16 crystals), and five elements' mean surface energies within 21% of measurement; compounds' are untested."}, "notes": ["The surface stress is rough: in our test on one face of a metal, it went from 0.8 to 1.9 N/m with the mesh and the thickness.", "The slab's two sides differ, so its energy and stress are their means, and any pair of numbers is in the order of the terminations.", "The slab is bare and stoichiometric. A learned potential (PET-OMat) chose its cut and starting positions, from which r²SCAN relaxed it, with its middle held. A reconstruction may have been missed, and no other thickness was tried.", "The values leave out spin–orbit coupling."], "structure": {"cell": {"a": 2.842, "c": 7.508}, "sites": [["Nb", "1a", 0, 0, 0], ["Pt", "2h", 0.5, 0.5, 0.263], ["Zn", "1b", 0, 0, 0.5]], "relaxed_in": "r²SCAN", "starting_structure": "a calculated one from the Open Quantum Materials Database", "slab": {"atoms": 24, "thickness_A": 17.1, "surface_cell": {"a": 2.84, "b": 7.51, "gamma": 90.0}}}, "values": {"mean_surface_energy_J_per_m2": 2.43, "work_function_eV": [5.02, 3.71], "mean_tensile_surface_stress_averaged_over_directions_N_per_m": 2.4, "outer_atoms_move_out_from_slab_middle_A": [{"Pt": -0.06}, {"Nb": -0.15, "Zn": -0.08}]}, "ground_state": {"method": "r²SCAN", "program": "dft", "energy_above_hull_meV_per_atom": 0, "magnetic_order": "none"}, "notes_on_the_results": {"notes": ["The cut breaks 18.7 Nb–Pt (2.82 Å), 18.7 Pt–Zn (2.68 Å), 9.4 Pt–Pt (2.84 Å), 4.7 Nb–Nb (2.84 Å) and 4.7 Zn–Zn (2.84 Å) bonds per nm², for the two new faces together.", "Another cut of this face gives 2.36 J/m²."]}, "run_times": {"this_property": ["The learned potential PET-OMat, first guess at the structure, which DFT may not use (4 atoms): 11 s on 4 vCPUs (AMD EPYC).", "The learned potential PET-OMat, screening and relaxations of candidate slabs, 3 runs (at most 112 atoms): from 28 s (1 face) to 92 s (14 faces) on 16 vCPUs (AMD EPYC), summing to 2.6 min.", "r²SCAN relaxation in a fixed cell (8 atoms, 169 k-points, cell with vacuum, 4 steps): 29 s on 4 vCPUs (Intel Xeon).", "r²SCAN relaxation in a fixed cell, 5 runs (cell with vacuum): from 14 s (16 atoms, 91 k-points, 5 steps) to 2.1 min (48 atoms, 39 k-points, 8 steps) on 16 vCPUs, summing to 5.1 min.", "r²SCAN single point, 5 runs: from 23 s (4 atoms, 3,249 k-points) to 93 s (8 atoms, 1,900 k-points) on 4 vCPUs (Intel Xeon), summing to 4.0 min.", "r²SCAN single point, 6 runs: from 16 s (8 atoms, 1,710 k-points) to 2.2 min (48 atoms, 76 k-points, cell with vacuum) on 16 vCPUs, summing to 5.2 min.", "Together these used 3.7 vCPU-hours.", "These runs were for 6 cuts of its faces together."]}}